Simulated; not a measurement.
{"formula": "HfZrAuZn", "space_group": "Amm2", "property": "Bader charges", "method": {"name": "r²SCAN, with Bader's analysis of the density", "program": "our DFT code", "known_error": "In our tests on over 100 crystals, our DFT code's and VASP's mean charges of an element differed by 0.01 e in the median, and by about 0.3 e at most, in perchlorates, where our DFT code's match a calculation with all the electrons."}, "notes": ["A Bader charge is not an oxidation state: in a salt it's usually smaller, and in an alloy it also counts how the atoms share the space.", "Our own script averages the atoms' charges, and gives any maximum of the density on a bond between two like atoms of a non-metal or metalloid to those atoms.", "Electrons between the atoms, as in an electride, count as an atom's unless the density has a maximum there.", "The values leave out spin–orbit coupling."], "structure": {"cell": {"a": 4.214, "b": 3.371, "c": 10.828}, "sites": [["Hf", "2a", 0, 0, 0], ["Zr", "2b", 0.5, 0, 0.3204], ["Au", "2b", 0.5, 0, 0.5905], ["Zn", "2a", 0, 0, 0.7381]], "relaxed_in": "r²SCAN", "starting_structure": "a calculated one from the Alexandria database"}, "values": {"mean_charges_e": {"Hf": 1.37, "Zr": 1.31, "Au": -1.81, "Zn": -0.87}, "mean_basin_volumes_Å3": {"Hf": 16.5, "Zr": 16.3, "Au": 25.4, "Zn": 18.7}}, "ground_state": {"method": "r²SCAN", "program": "our DFT code", "energy_above_hull_meV_per_atom": 71, "magnetic_order": "none"}, "run_times": {"this_property": ["Our DFT code, r²SCAN single point with Bader charges (4 atoms, 3,000 k-points): 33 s on 4 vCPUs (AMD EPYC)."]}}